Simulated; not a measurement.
{"property": "capture of carriers at a defect's level", "host": "α-Al₂O₃", "formula": "Al2O3", "space_group": "R-3c", "defect": "C on a site of O next to Si on a site of Al", "symbol": "C_O–Si_Al", "level": "(+2/+1)", "series": ["Capture at the levels of C_O–Si_Al in α-Al₂O₃", "Capture at the (+2/+1) level of C_O in α-Al₂O₃, alone and with a neighbouring defect", "Capture at the (+2/+1) level of Si_Al in α-Al₂O₃, alone and with a neighbouring defect"], "method": "Every value is calculated by DFT, and not measured, in our plane-wave PAW DFT code. Each is under its method's name: the screened hybrid HSE06; DD-r²SCAN, which is r²SCAN with a share of 1/ε∞ = 0.322 of unscreened exact exchange; the middle-range hybrid HISS; or plain r²SCAN, whose gap is too narrow. The cell has 190 sites, on r²SCAN's lattice, with one mean-value k-point and smooth cutoffs centred on 510 eV (HSE06 and HISS) and 540 eV (DD-r²SCAN and r²SCAN). Each charge's start came from a search of many sites, shapes and spins in r²SCAN and HSE06, on an earlier build. HSE06 relaxed those starts. To find two states that a downhill path joins, one charge's structure is then given the other charge and relaxed. Each method relaxed both states at those spins, and followed each along the line through the minima, with closed shells kept unpolarised. Lower electronic states were searched for at both minima's structures, and not at the other points. The points take a looser SCF tolerance than the default, which moved a test's energy by under 0.2 meV. Where the carrier leaves its orbital on the defect, the difference of the two curves is extended as a straight line. Levels have Kumagai and Oba's correction (Phys. Rev. B 89, 195205), and count from that method's own band edges. The ions beyond the cell are added, as a second vibration that a point charge displaces, to the relaxation energies, Huang–Rhys factors, light, barriers and cross-sections. Cross-sections follow Alkauskas, Yan and Van de Walle (Phys. Rev. B 90, 075202), on each method's anharmonic curves. All take HSE06's electron–phonon coupling with the bands within 26 meV of the edge, uncorrected for the cell's charge, and a point charge's Sommerfeld factor at HSE06's harmonic mean mass. That analysis is by our own code. There is no spin–orbit coupling, dispersion term, vibrational entropy or narrowing of the gap by vibrations.", "lab_check": {"result": "This kind missed most of the marks that were set before it was compared with measurements. Only its levels passed. The figures are HSE06's, mostly for Si, Ge and GaN, and no gate oxide or silicon nitride was checked.", "levels": "Passed in HSE06 and DD-r²SCAN, and missed in the other two. 55 of 57 were found, and missed by 0.13 eV on average (10% of the gap), and by up to 0.67. DD-r²SCAN's missed by 0.13, HISS's by 0.18 and r²SCAN's by 0.28. Differences within a host missed by 0.14 eV, which is 90% of their mean size, though those over 0.2 eV had the right sign in 93% of pairs. The only three in oxides (Ga₂O₃ and ZnO) were all about 0.4 eV too shallow (34 to 71% of their depth). HSE06's gaps of GaN and AlN are 8% too narrow, and the other hybrids' 5 to 16% too wide. Oxides' gaps may be further off.", "relaxation_energies": "Missed. 20 were too large by 0.17 eV on average (53% of the measured mean), as an offset and not a factor, and the other hybrids' were larger still. In GaN about 0.07 eV of that comes from how the measured ones are defined. Changes within a host were good to 28%, and those over 0.1 eV had the right sign in 96% of pairs. Ten phonon energies were 37% too low, largely as they leave out the ions beyond the cell.", "light": "Missed. All 16 energies were too low, by 0.45 eV on average (17%; DD-r²SCAN's missed by 12% and HISS's by 11%) and by up to 1.3 in ZnO, though changes over 0.2 eV within a host all had the right sign. Ten widths in GaN were within 11% on average, but their order was unreliable.", "cross_sections": "Missed badly. 30 of 44 got a value. The 16 that release under three times their relaxation energy were off by a median factor of 10, and by up to 10⁵. The other 14 were off by a median factor of about 6,000, and by up to 10¹⁰ or more, nearly all too low, as were all 7 at attractive centres.", "barriers": "Missed. The cross-sections' own had a value for only 11, which missed by 0.02 eV on average, or as much as their size. Of the 16 classical barriers on the curves, 8 were under 0.1 eV, and the rest were 0.12 to 2.3 eV. So a high barrier or a small cross-section here doesn't show that the real capture is slow."}, "known_error": "A random sample, of 69 levels of 25 defects, was repeated in HSE06 in a cell about twice as large, at one k-point. In gaps over 2 eV the levels moved by 0.3% of the gap on average, the relaxation energies by 1.5% of their mean and the barriers by 5% of theirs. In narrower gaps those were 1.3%, 7% and 27%, the last mostly in a few cases. Cross-sections typically moved under twofold, but at worst by over 10⁵ (in Ge). By the later, fuller set of those repeats, about one in nine distances between the minima, and one in seven Huang–Rhys factors, moved by 10% or more. Searching 26 crossings in all coordinates changed their barriers by about 20% of their mean, and lowered 5 by over 0.1 eV. In a small cell, VASP's HSE06 repeated 172 sums of the two relaxation energies to 0.3% of their mean in the wider gaps, and to 0.5% in the narrower. In one more it ended in another electronic state, and was 55% higher. A barrier that rests on an extended curve is rough. Searching 61 defects again, with three times the random moves, found a lower state at 7 of their 183 stable charges (4%).", "definitions": "Q is the mass-weighted distance along the straight line from the higher charge's minimum (x = 0) to the lower's (x = 1). A charge's relaxation energy is its energy at the other's structure above its own minimum. Its phonon energy is from the cell's curvature along Q about that minimum, and its Huang–Rhys factor counts the phonons in its relaxation. A barrier on the curves is the least classical energy at which the two states meet, with the carrier at its band's edge. Tunnelling or a crossing off the line can make a real activation energy far lower, and a repulsive centre's field adds to it. Marcus's is (released − λ)²/4λ, for the mean relaxation energy λ, where the two are within twofold. A capture is inverted if it releases more than the final charge's relaxation energy. Light's energies are vertical ones, between the level and that band's edge. They're given where they lie in the gap and both charges keep the carrier on the defect, and don't show that it glows. A width is at half height, for a Gaussian. It takes one vibration along the line for all those in the cell, and so is narrower than they would give wherever soft and stiff ones both take part. A cross-section is for direct capture by many phonons alone, into one final structure, and is the coefficient over √(3kT/m), with the density-of-states mass. It leaves out capture through excited or hydrogen-like states, other vibrations, Auger capture and light, so a real one can be far larger. The carrier is taken to be in its band, though many oxides trap holes by themselves. A host's atom between the sites, with an empty site beside it, has sometimes just swung aside by about 1 Å, with its bonds whole. A small v is a vacancy.", "notes_with_values_in_HSE06_unless_they_name_another_method": ["Some of these results are doubtful; see the notes after them."], "band_gap_eV": {"HSE06": 8.11, "DD-r²SCAN": 10.15, "HISS": 9.45, "r²SCAN": 7.15}, "level_above_valence_band_eV": {"HSE06": 2.46, "DD-r²SCAN": 3.34, "HISS": 3.0, "r²SCAN": 1.5}, "distance_between_the_minima_u½Å": {"HSE06": 3.97, "DD-r²SCAN": 3.99, "HISS": 4.03, "r²SCAN": 3.84}, "longest_move_of_an_atom_Å": {"HSE06": 0.74, "DD-r²SCAN": 0.75, "HISS": 0.76, "r²SCAN": 0.72}, "part_of_each_relaxation_energy_from_ions_beyond_the_cell_eV": 0.39, "states": [{"charge": 2, "net_spin_μB": 1, "structure_in_HSE06": "One C lies 0.55 Å from a 4-fold site of O, with 1 O at 1.52 Å, 1 Si at 1.88 Å and 2 Al at 2.07 to 2.08 Å. One Si lies on a 6-fold site of Al, with 5 O at 1.78 to 1.92 Å and 1 C at 1.88 Å. Those two atoms are 1.88 Å apart. Of the host's other atoms, these have drawn apart: Al–O from 1.97 to 2.86 Å.", "relaxation_energy_eV": {"HSE06": 2.04, "DD-r²SCAN": 2.15, "HISS": 2.22, "r²SCAN": 1.68}, "phonon_energy_meV": {"HSE06": 80, "DD-r²SCAN": 81, "HISS": 85, "r²SCAN": 70}, "Huang_Rhys_factor": {"HSE06": 24.0, "DD-r²SCAN": 25.0, "HISS": 25.0, "r²SCAN": 22.0}}, {"charge": 1, "net_spin_μB": 2, "structure_in_HSE06": "One C lies on a 4-fold site of O, with 1 Si at 1.83 Å, 3 Al at 2.00 to 2.18 Å and 1 O at 2.58 Å. One Si lies on a 6-fold site of Al, with 5 O at 1.78 to 1.92 Å and 1 C at 1.83 Å. Those two atoms are 1.83 Å apart.", "relaxation_energy_eV": {"HSE06": 5.04, "DD-r²SCAN": 5.47, "HISS": 5.57, "r²SCAN": 4.89}, "phonon_energy_meV": {"HSE06": 56, "DD-r²SCAN": 57, "HISS": 57, "r²SCAN": 55}, "Huang_Rhys_factor": {"HSE06": 87.0, "DD-r²SCAN": 93.0, "HISS": 95.0, "r²SCAN": 85.0}}], "electron_capture": {"reaction": "C_O–Si_Al(+2) + e⁻ → C_O–Si_Al(+1)", "centre": "attractive", "energy_released_eV": {"HSE06": 5.65, "DD-r²SCAN": 6.81, "HISS": 6.45, "r²SCAN": 5.65}, "barrier_rests_on_an_extended_curve_in": "HSE06, DD-r²SCAN, HISS and r²SCAN", "barrier_on_the_curves_eV": {"HSE06": 0.01, "DD-r²SCAN": "0.1 to 0.3, by where the extension begins", "HISS": "0.0 to 0.2, by where the extension begins", "r²SCAN": "0.0 to 0.1, by where the extension begins"}, "emitted_light_eV": {"HSE06": 0.61, "DD-r²SCAN": 1.34, "HISS": 0.88, "r²SCAN": 0.76}, "absorbed_light_that_frees_the_carrier_eV": {"HSE06": 7.69, "DD-r²SCAN": 8.96, "HISS": 8.67}, "doubts_on_the_cross_section": "The coupling along the line is very weak, as it is where symmetry forbids it, so other vibrations, or a band just past the edge, may carry the capture. An attractive centre often captures much faster through its hydrogen-like states.", "direct_multiphonon_cross_section_at_300_K_cm²": {"HSE06": 1.7e-15}, "in_HSE06": {"coupling_eV_per_u½Å": 0.0035, "coupling_taken_at": "C_O–Si_Al(+1)", "Sommerfeld_factor_at_300_K": 20.0, "coefficient_at_300_K_cm³_per_s": 3.2e-08, "cross_section_cm²": {"150 K": 3.4e-15, "450 K": 1.1e-15}, "its_activation_energy_near_300_K_eV": -0.03}}, "hole_capture": {"reaction": "C_O–Si_Al(+1) + h⁺ → C_O–Si_Al(+2)", "centre": "repulsive", "energy_released_eV": {"HSE06": 2.46, "DD-r²SCAN": 3.34, "HISS": 3.0, "r²SCAN": 1.5}, "barrier_on_the_curves_eV": {"HSE06": 0.08, "DD-r²SCAN": "not found, as the level stops moving", "r²SCAN": 0.01}, "emitted_light_eV": {"HSE06": 0.42, "DD-r²SCAN": 1.19, "HISS": 0.78}, "absorbed_light_that_frees_the_carrier_eV": {"HSE06": 7.5, "DD-r²SCAN": 8.81, "HISS": 8.57, "r²SCAN": 6.39}, "doubts_on_the_cross_section": "In HSE06 and HISS the curves cross close to the minimum at which the coupling was taken, where a coupling that is linear in the move vanishes, so the cross-section may be off tenfold or more, mostly by being too small. With the coupling at C_O–Si_Al(+2) instead, HSE06 gives 5.7e-18 cm², though that coupling may be another orbital's.", "direct_multiphonon_cross_section_at_300_K_cm²": {"HSE06": 1.8e-21, "HISS": 1.7e-22}, "its_range_among_the_hybrids_in_decades": 1.0, "in_HSE06": {"coupling_eV_per_u½Å": 0.0057, "coupling_taken_at": "C_O–Si_Al(+1)", "Sommerfeld_factor_at_300_K": 0.0013, "coefficient_at_300_K_cm³_per_s": 1.4e-14, "cross_section_cm²": {"150 K": 2e-22, "450 K": 5.8e-21}, "its_activation_energy_near_300_K_eV": 0.08}}, "agreement_between_methods": {"the_level_lies": {"in the gap's lower half": "HSE06, DD-r²SCAN, HISS and r²SCAN"}, "the_electron's_capture_is": {"inverted": "HSE06, DD-r²SCAN, HISS and r²SCAN"}, "the_hole's_capture_is": {"inverted": "HSE06, DD-r²SCAN and HISS", "not inverted": "r²SCAN"}, "range_of_λ_among_the_hybrids_as_percent_of_its_mean": 9}, "atoms_in_HSE06": {"orbital_that_takes_the_carrier": "By Löwdin's projections at x = 0.43 and one k-point, which can make like atoms differ, it has 60% on C1 (mostly p) and 20% on O1 (mostly p), and 1% on the half of the atoms that is furthest from the defect.", "bonds_and_near_distances_that_change_most_Å_from_+2_to_+1": ["O1–C1 1.524 → 2.684", "Al6–O1 2.864 → 1.987", "Al3–C1 2.442 → 2.176", "Al5–O1 2.006 → 1.860", "Al1–O7 1.823 → 1.951", "Al4–O1 2.059 → 1.960"], "columns": "atom | place at x = 0, in Å from the defect's middle | move to x = 1, in Å | moments at x = 0 and 1, in μB | Bader charges likewise", "nearest_atoms": ["C1 | 0.27 0.64 0.63 | 0.25 0.11 -0.35 | 0.55 1.17 | -1.09 -1.66", "Si1 | -0.27 -0.64 -0.63 | 0.02 0.03 -0.04 | 0.04 0.09 | 3.24 3.24", "O1 | -0.66 0.70 1.84 | -0.43 0.16 0.58 | 0.05 0.04 | -1.42 -1.71", "O2 | 0.65 -1.92 0.20 | 0.01 0.03 -0.01 | 0.03 0.03 | -1.70 -1.70", "O3 | -1.86 -0.69 0.16 | 0.06 0.04 0.04 | 0.00 0.02 | -1.71 -1.71", "O4 | -0.92 -1.77 -1.86 | 0.00 0.00 0.00 | 0.00 0.00 | -1.72 -1.72", "O5 | 1.19 -0.52 -1.80 | 0.03 -0.04 -0.09 | 0.00 0.03 | -1.71 -1.70", "O6 | -0.92 0.69 -1.85 | 0.00 0.00 -0.05 | 0.02 0.03 | -1.71 -1.71", "Al1 | -0.04 2.44 1.61 | -0.10 -0.18 0.03 | 0.04 0.08 | 2.57 2.57", "Al2 | 2.26 0.85 1.20 | 0.02 0.03 0.00 | 0.05 0.10 | 2.56 2.56", "Al3 | -0.27 2.28 -1.10 | 0.04 -0.01 0.00 | 0.05 0.11 | 2.58 2.57", "Al4 | -2.54 0.85 1.03 | 0.00 0.00 0.08 | 0.01 0.01 | 2.59 2.59", "O7 | 0.55 3.52 0.27 | 0.00 -0.05 0.01 | 0.01 0.03 | -1.73 -1.72", "Al5 | -0.10 -0.59 3.28 | -0.08 0.07 0.00 | 0.01 0.01 | 2.59 2.59", "Al6 | -2.69 0.85 3.86 | 0.13 0.00 -0.09 | 0.00 0.00 | 2.58 2.59"]}, "curves_in_HSE06": {"columns": "x | Q in u½Å | the cell's energy in eV above its own minimum, of C_O–Si_Al(+2) | of C_O–Si_Al(+1). Brackets mark a point that the curve leaves out, as one charge's electrons are changing their state there or before it, and a dash one that wasn't obtained.", "points": ["-0.33 | -1.32 | 2.684 | –", "-0.27 | -1.08 | 1.462 | –", "-0.20 | -0.78 | 0.621 | (5.722)", "-0.16 | -0.63 | 0.360 | (5.448)", "0.00 | 0.00 | 0.000 | (4.647)", "0.14 | 0.57 | 0.137 | 3.576", "0.29 | 1.14 | 0.400 | 2.456", "0.43 | 1.70 | 0.679 | 1.554", "0.57 | 2.27 | 0.934 | 0.882", "0.71 | 2.84 | 1.163 | 0.403", "0.86 | 3.41 | 1.386 | 0.106", "1.00 | 3.97 | 1.645 | 0.000", "1.17 | 4.64 | 2.093 | 0.174", "1.30 | 5.18 | 2.698 | 0.646", "1.43 | 5.67 | 3.578 | 1.458", "1.54 | 6.12 | 4.823 | 2.673"]}, "host_crystal": {"primitive_cell_Å": ["-4.7596 0.0000 0.0000", "2.3798 -4.1219 0.0000", "-2.3798 1.3740 4.3321"], "supercell_matrix": [[-2, -3, -1], [0, 2, -1], [3, 0, -1]], "nearest_image_Å": 12.7, "means_over_directions_in_r²SCAN": {"optical_permittivity": 3.1, "static_permittivity": 10.1, "mean_longitudinal_optical_phonon_meV": 108}, "masses_of_one_band_and_valley_in_HSE06": {"electron": {"density_of_states": 0.38, "harmonic_mean": 0.38}, "hole": {"density_of_states": 2.1, "harmonic_mean": 0.9}}}, "notes_on_the_results": {"notes_with_values_in_HSE06_unless_they_name_another_method": ["At the other charge's structure C_O–Si_Al(+1) has a lower electronic state than the one whose values are given: by 3.01 eV in HSE06 (net spin 0 μB), 3.04 eV in DD-r²SCAN (net spin 0 μB), 3.28 eV in HISS (net spin 0 μB) and 2.69 eV in r²SCAN (net spin 0 μB).", "In HSE06, DD-r²SCAN, HISS and r²SCAN the carrier changes its orbital on the defect between the minima. The curves keep to one orbital, so barriers beyond that change are less sure.", "In HSE06, DD-r²SCAN, HISS and r²SCAN an atom moves by over 0.6 Å, so one straight vibration describes the change only roughly.", "In DD-r²SCAN the level stops moving along the line before it reaches the valence band. An excited state, which an extended curve may follow, or other motions could still take it there, so this doesn't show that holes are captured slowly.", "In DD-r²SCAN and HISS the range of the electron's barrier includes an extension from a point at which two orbitals seem to mix, which tends to be too high."]}, "run_times": ["HSE06 relaxation and search for lower electronic states in our DFT code, 3 runs (190 atoms): 25 to 31 s each on one H100.", "HSE06 in our DFT code: both charges' relaxations, the points of both curves, and the searches for lower electronic states (190 atoms): 232 s on one H100.", "HSE06 relaxation of the perfect supercell, and band edges in the primitive cell, in our DFT code (190 atoms): 22 s on one H200.", "HSE06 electron–phonon couplings with the band edges in our DFT code (190 atoms): 129 s on one H100.", "DD-r²SCAN in our DFT code: both charges' relaxations, the points of both curves, and the searches for lower electronic states (190 atoms): 316 s on one H100.", "DD-r²SCAN relaxation of the perfect supercell, and band edges in the primitive cell, in our DFT code (190 atoms): 14 s on one H200.", "HISS in our DFT code: both charges' relaxations, the points of both curves, and the searches for lower electronic states (190 atoms): 346 s on one H100.", "HISS relaxation of the perfect supercell, and band edges in the primitive cell, in our DFT code (190 atoms): 28 s on one H200.", "r²SCAN in our DFT code: both charges' relaxations, the points of both curves, and the searches for lower electronic states (190 atoms): 1,613 s on 32 vCPUs (Intel Xeon Platinum 8259CL).", "r²SCAN relaxation of the perfect supercell, and band edges in the primitive cell, in our DFT code (190 atoms): 12 s on 32 vCPUs (AMD EPYC)."]}